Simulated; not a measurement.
{"formula": "SrClF", "space_group": "P4/nmm", "property": "point defect", "of": {"defect": "Cl on F's site"}, "method": {"name": "r²SCAN supercell at one k-point, searched from several starting structures in PBEsol, corrected for its size, and set against HSE06's band edges", "program": "VASP 6.6.1, with our DFT code for the band edges and the permittivity, and pydefect 0.10.1 for the correction", "known_error": "This sort of defect wasn't checked systematically, but donors' levels deeper than 0.1 eV were 0.4 eV from measured ones on average, and anion vacancies' 0.6 eV, and localised holes were up to 0.8 eV too deep; formation energies were 0.5 eV off for Schottky and Frenkel pairs, nearly all in halides, and a like calculation of neutral oxygen vacancies was 0.8 eV off."}, "notes": ["An electron that might trap itself beside it wasn't sought. Only the nearest neighbours are listed, so longer bonds may be left out. HSE06 often makes so wide a gap too narrow, by a few tenths of an eV or, in the widest, by over 2 eV, so levels may lie further from one edge or both than is given, and one just inside the true gap may be missed. The edges' error also passes into the formation energies of charged states, and of those with a shallow or localised carrier.", "The remaining notes are on the crystal's structure and ground state.", "The gap of a halide in r²SCAN is typically 25 to 35% too narrow, by our tests."], "caution": "Some of these results are doubtful; see the notes after them.", "values": {"host_band_gap_eV": 7.37, "stable_charges": [1, 0], "further_charges_may_be_stable": true, "transition_levels": [{"charges": "+1/0", "above_valence_band_eV": 1.39, "below_conduction_band_eV": 5.98, "kind": "hole localised at the defect"}], "formation_energy_with_fermi_level_at_valence_band_top_eV": {"+1": -0.29, "0": 1.1}, "formation_energy_with_fermi_level_in_mid_gap_eV": 1.1, "growth_for_these_energies": {"favours_the_defect": "most", "chemical_potentials_from_elements_at_0_K_eV": {"Cl": -1.2, "F": -3.47}, "in_equilibrium_with": ["solid SrCl₂ from the Materials Project"]}, "opposite_growth": {"chemical_potentials_from_elements_at_0_K_eV": {"Cl": -1.2, "F": -3.09}, "in_equilibrium_with": ["solid SrF₂ from the Materials Project"], "adds_to_formation_energy_eV": 0.37}, "unpaired_electrons": {"+1": 1, "0": 0}, "capture_of_a_carrier": {"charge_before": 1, "captures": "electron", "zero_phonon_line_eV": 5.98, "relaxation_energy_eV": 1.55, "mean_phonon_energy_meV": 31, "huang_rhys_factor": 49.5, "classical_barrier_to_nonradiative_capture_eV": 3.17, "emission_peak_if_radiative_eV": 4.43, "emission_width_at_300_K_eV": 0.7}}, "structure": {"origin_choice": 2, "cell": {"a": 4.124, "c": 6.98}, "sites": [["Sr", "2c", 0.25, 0.25, 0.2002], ["Cl", "2c", 0.25, 0.25, 0.6453], ["F", "2a", 0.75, 0.25, 0]], "relaxed_in": "r²SCAN", "starting_structure": "a measured one from the Crystallography Open Database"}, "ground_state": {"method": "r²SCAN", "program": "our DFT code", "energy_above_hull_meV_per_atom": 0, "magnetic_order": "none"}, "notes_on_the_results": {"notes": ["Charges from +2 to −2 were calculated, in a supercell of 48 atoms whose images lie 10.8 Å apart. There, at one mean-value k-point, away from Γ, VASP relaxed 17 defect structures with PBEsol, and then, with r²SCAN, the best at each charge that the defect held. A relaxation stops, often at its first step in the second functional, once it is predicted to gain under 4 meV more in the first or 8 meV in the second, and that gain is counted. One that runs out of steps may have up to 50 meV left. The size correction (after Kumagai and Oba) uses a static permittivity of 8.1.", "Aligned by the mean electrostatic potential, HSE06's valence-band top lies 0.60 eV below r²SCAN's, and its conduction-band bottom 0.26 eV above r²SCAN's, whose gap is 6.51 eV with the supercell's settings. Unless it is said below, a deep level stays put while those edges move, so its depth changes by that edge's shift.", "At the level (+1/0) the hole is localised on a pair of Cl that were 3.31 Å apart. Its energy is taken from the orbital that it empties, in the distorted cell with that orbital filled, since r²SCAN would spread it out, and moves with the valence-band top from r²SCAN to HSE06.", "At a charge of 0, it has 4 Sr at 2.74 Å, 4 F at 2.97 Å and 4 Cl at 3.31 Å, where F had 4 Sr at 2.49 Å, 4 F at 2.92 Å and 4 Cl at 3.22 Å. At a charge of +1 the defect has the localised hole. It is shared by two Cl, which close from 3.31 to 2.68 Å and hold 52% and 39% of its orbital.", "At a charge of +1 the defect can capture an electron from the conduction-band bottom, which frees 5.98 eV. The atoms then move, by 4.6 amu^½ Å in mass-weighted distance, and give 1.55 eV to phonons, so the emission peaks at 4.43 eV. Of that relaxation, 0.47 eV is the correction for the cell's size, mostly for the ions' polarisation beyond it. The motion and its forces are only those within the cell. By the forces that set off that motion, the phonons' mean energy is 31 meV, and so the Huang–Rhys factor is 49. That makes the band 0.52 eV wide at half its height in the cold, and 0.70 eV at 300 K. The two states' parabolas cross 3.2 eV up, which is the classical barrier to capture without light. Any error in HSE06's gap passes into these energies. Stiff modes rule the phonons' mean energy, so the Huang–Rhys factor is a lower bound. In our tests in GaN, this method's emission peaks were 0.15 to 0.9 eV too low.", "These further numbers aren't settled. A state at a charge of +2 isn't counted, since this method can't put a further, loosely held hole on the same footing as the trapped first one. If it is counted, then by r²SCAN's own states, at +2, +1, 0 and −2, without the trapped one, (+2/0) lies 0.67 eV above the valence-band top.", "By this method a hole also traps itself in the perfect crystal, by 1.19 eV, so no more than the rest of its depth binds it to the defect.", "Cl₂ and F₂ are taken as no richer than at 1000 K and 1 bar, and all else is at 0 K. With the Fermi level less than 0.29 eV above the valence-band top its energy is below zero, so it would form until it had pushed the Fermi level back."]}, "run_times": {"this_property": ["Our DFT code, r²SCAN single point (6 atoms, 72 k-points): 8 s on 4 vCPUs (Intel Xeon).", "Our DFT code, HSE06 single point (6 atoms, 75 k-points): 8 s on 16 vCPUs (Intel Xeon).", "Our DFT code, r²SCAN single point with band energies (6 atoms, 245 k-points, bands at 4 k-points): 9 s on 4 vCPUs (Intel Xeon).", "Our DFT code, r²SCAN DFPT Γ-point phonons, permittivity and Born charges with their ground state (6 atoms, 72 k-points, further k-points of its own for the field's response): 15 s on 4 vCPUs (AMD EPYC).", "pydefect, finite-size charge corrections, 21 runs: 1 to 3 s each on 4 vCPUs, summing to 53 s.", "Its runs, timed or not, include those on the perfect crystal, and any on an element, but not those behind its hull of competing phases."]}}